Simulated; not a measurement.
{"formula": "CaAl2Si2O8", "space_group": "P-1", "property": "point defect", "of": {"defect": "La on Ca's site", "site": ["Ca", "2i", 0.1892, 0.0816, 0.0767]}, "method": {"name": "r²SCAN supercell at one k-point, searched from several starting structures in PBEsol, corrected for its size, and set against HSE06's band edges", "program": "VASP 6.6.1, with our DFT code for the band edges and the permittivity, and pydefect 0.10.1 for the correction"}, "notes": ["The remaining notes are on the crystal's structure and ground state.", "The gap in r²SCAN is typically 20 to 30% too narrow, by our tests."], "caution": "Some of these results are doubtful; see the notes after them.", "values": {"host_band_gap_eV": 6.72, "stable_charges": [1, 0], "further_charges_may_be_stable": true, "transition_levels": [{"charges": "+1/0", "above_valence_band_eV": null, "below_conduction_band_eV": null}], "formation_energy_with_fermi_level_at_valence_band_top_eV": {"+1": -4.12, "0": null}, "formation_energy_with_fermi_level_in_mid_gap_eV": -0.76, "growth_for_these_energies": {"favours_the_defect": "most", "chemical_potentials_from_elements_at_0_K_eV": {"La": -3.33, "Ca": -2.96}, "in_equilibrium_with": ["elemental Si", "solid SiO₂ from the Materials Project", "solid Al₂SiO₅ from the Materials Project", "solid Ca₃Al₂Si₃O₁₂ from the Materials Project", "solid La₂Si₂O₇ from the Materials Project"]}, "unpaired_electrons": {"+1": 0, "0": 1}}, "structure": {"cell": {"a": 8.149, "b": 8.765, "c": 9.474, "alpha": 89.68, "beta": 82.3, "gamma": 84.89}, "sites": [["Ca", "2i", 0.1892, 0.0816, 0.0767], ["Ca", "2i", 0.2677, 0.4224, 0.5], ["Al", "2i", 0.0238, 0.7778, 0.555], ["Al", "2i", 0.1114, 0.7278, 0.0475], ["Al", "2i", 0.3802, 0.4324, 0.8101], ["Al", "2i", 0.4997, 0.0598, 0.3112], ["Si", "2i", 0.0016, 0.4458, 0.2061], ["Si", "2i", 0.1064, 0.07, 0.706], ["Si", "2i", 0.4044, 0.7607, 0.4459], ["Si", "2i", 0.4762, 0.7462, 0.9544], ["O", "2i", 0.0066, 0.0651, 0.331], ["O", "2i", 0.0088, 0.7002, 0.8982], ["O", "2i", 0.026, 0.12, 0.8703], ["O", "2i", 0.0664, 0.3778, 0.3531], ["O", "2i", 0.089, 0.2071, 0.5901], ["O", "2i", 0.1337, 0.5592, 0.1377], ["O", "2i", 0.1828, 0.4658, 0.7539], ["O", "2i", 0.2282, 0.6983, 0.5108], ["O", "2i", 0.2924, 0.8255, 0.0217], ["O", "2i", 0.295, 0.0102, 0.7122], ["O", "2i", 0.3725, 0.9148, 0.3596], ["O", "2i", 0.3955, 0.2802, 0.9289], ["O", "2i", 0.4329, 0.1314, 0.1536], ["O", "2i", 0.4455, 0.5958, 0.8723], ["O", "2i", 0.4748, 0.2154, 0.4325], ["O", "2i", 0.4974, 0.3887, 0.6414]], "relaxed_in": "r²SCAN", "starting_structure": "a calculated one from the Materials Project"}, "ground_state": {"method": "r²SCAN", "program": "our DFT code", "energy_above_hull_meV_per_atom": 4, "magnetic_order": "none"}, "notes_on_the_results": {"notes": ["Charges from +1 to −1 were calculated, in a supercell of 104 atoms whose images lie 11.4 Å apart. There, at one mean-value k-point, away from Γ, VASP relaxed 13 defect structures with PBEsol, and then, with r²SCAN, the best at each charge that the defect held. A relaxation stops, often at its first step in the second functional, once it is predicted to gain under 4 meV more in the first or 8 meV in the second, and that gain is counted. One that runs out of steps may have up to 50 meV left. The size correction (after Kumagai and Oba) uses a static permittivity of 5.5 to 10.2 by axis. Of two sites it is on the one that is lowest at a charge of +1, by 0.07 eV in PBEsol. Its other charges were started only there, and on another site its levels may differ.", "Aligned by the mean electrostatic potential, HSE06's valence-band top lies 0.84 eV below r²SCAN's, and its conduction-band bottom 0.27 eV above r²SCAN's, whose gap is 5.61 eV with the supercell's settings. Unless it is said below, a deep level stays put while those edges move, so its depth changes by that edge's shift.", "It isn't known whether the defect can turn negative.", "At a charge of +1, it has 7 O at 2.33 to 2.67 Å, where Ca had 7 O at 2.28 to 2.77 Å. At a charge of 0 the defect has the localised electron. 100% of its orbital is on one La. The La's 9 bonds to O, of 2.33 to 3.40 Å, change by between −0.06 and +0.21 Å.", "These energies put the crystal 4 meV per atom above its competing phases of other formulas, which is within the functional's error, so it is taken as level with them, which narrows the chemical potentials' range or fixes them.", "The following capture's numbers are only for information, and aren't settled, since the energy of one of its two charges isn't. At a charge of 0 the defect can capture a hole from the valence-band top, which frees 4.56 eV. The atoms then move, by 2.8 amu^½ Å in mass-weighted distance, and give 1.20 eV to phonons, so the emission peaks at 3.36 eV. Of that relaxation, 0.44 eV is the correction for the cell's size, mostly for the ions' polarisation beyond it. The motion and its forces are only those within the cell. By the forces that set off that motion, the phonons' mean energy is 72 meV, and so the Huang–Rhys factor is 17. That makes the band 0.69 eV wide at half its height in the cold, and 0.73 eV at 300 K. The two states' parabolas cross 2.4 eV up, which is the classical barrier to capture without light. Any error in HSE06's gap passes into these energies.", "Where La has a partly filled d or f shell, its levels are less sure, since r²SCAN misplaces such a shell. At a charge of −1 the extra electrons spread widely from each of the search's usual starting structures that settled in PBEsol, whose conduction band lies too low. So four distorted starting structures were relaxed again at a k-point where that band lies 0.65 eV higher. The lowest structure that kept those electrons localised was relaxed in r²SCAN at the usual k-point, and kept them there too.", "At a charge of 0 the electron settles on La, whose empty 4f levels r²SCAN puts too low, so that charge's energy and levels aren't settled.", "These numbers aren't settled, and are only for information. With the Fermi level at the valence-band top, the formation energy came out at 0.43 eV at a charge of 0. A localised carrier's energy is from an orbital of the distorted cell without it, and moves with its band edge from r²SCAN to HSE06. Counted from the valence-band top, the runs put the level (+1/0) at 4.55 eV.", "With the Fermi level at the valence-band top, the formation energy is 8.48 eV at a charge of −1. By these runs that charge is never stable, and in a larger cell the defect may not keep it.", "O₂ is taken as no richer than at 1000 K and 1 bar, and all else is at 0 K. With the Fermi level less than 4.12 eV above the valence-band top its energy is below zero, so it would form until it had pushed the Fermi level back.", "Only the nearest neighbours are listed, so longer bonds may be left out. HSE06 often makes so wide a gap too narrow, by a few tenths of an eV or, in the widest, by over 2 eV, so levels may lie further from one edge or both than is given, and one just inside the true gap may be missed. The edges' error also passes into the formation energies of charged states, and of those with a shallow or localised carrier.", "Another form of this crystal is 4 meV per atom lower, so this one may be unstable to a distortion that this supercell can't hold."], "on_the_method": {"known_error": "Twenty donors' levels were 0.15 eV from measured ones on average, but the seven deeper than 0.1 eV were 0.4 off and the worst 1.4; formation energies were 0.5 eV off for Schottky and Frenkel pairs, nearly all in halides, and a like calculation of neutral oxygen vacancies was 0.8 eV off."}}, "run_times": {"this_property": ["Our DFT code, r²SCAN single point (52 atoms, 16 k-points): 9 s on 16 vCPUs (AMD EPYC).", "Our DFT code, HSE06 single point (52 atoms, 12 k-points): 2.5 min on 32 vCPUs (AMD EPYC).", "Our DFT code, r²SCAN single point with band energies (52 atoms, 36 k-points, bands at 4 k-points): 17 s on 16 vCPUs (AMD EPYC).", "Our DFT code, r²SCAN DFPT Γ-point phonons, permittivity and Born charges with their ground state (52 atoms, 16 k-points, further k-points of its own for the field's response): 9 s on one H100 GPU.", "pydefect, finite-size charge corrections, 18 runs: 2 to 4 s each on 4 vCPUs, summing to 46 s.", "Its runs, timed or not, include those on the perfect crystal, and any on an element, but not those behind its hull of competing phases."]}}